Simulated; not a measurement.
{"formula": "GdPd3", "space_group": "Pm-3m", "property": "relaxed structure and ground state", "method": {"name": "r²SCAN+D4", "program": "dft", "in_general": "The crystal is relaxed with density functional theory in a plane-wave PAW code, using r²SCAN+D4, with spin. That is r²SCAN, a meta-GGA functional, with the D4 correction for dispersion forces. DFT starts from a learned potential's guess (PET-MAD or PET-OMat) where that lies near the starting structure, and from the starting structure too where the guess goes far. A few collinear magnetic orders are tried wherever a moment survives, and the relaxation keeps the starting symmetry unless such an order lowers it. All this is at 0 K, for perfectly ordered crystals, without zero-point energy, spin–orbit coupling or a Hubbard U. D4 adds an attraction between pairs of atoms, whose strength goes by their elements, their numbers of neighbours and their estimated charges, and a term for triples. For many elements the pairs' strength can change abruptly with the number of neighbours, which put steps of up to 40 meV per atom in the energies of their measured crystals as we scaled the cells. Such steps turned up with Be, Na, Mg, K, Ca, Cr, Mn, Fe, Co, Ni, Rb, Sr, Tc, Ru, Pd, In, Sn, Cs, Ba, Eu, Re, Os, Tl and Pb, though seldom with some of them. Smaller ones, of up to about 7 meV per atom, also turned up with some of the other elements, most often Mo and W."}, "notes": ["The dispersion term of r²SCAN+D4 can change abruptly with an atom's number of neighbours. As we scaled measured crystals' cells, this put steps of up to 23 meV per atom in the energies of some with Pd. We didn't check this crystal or its elements' references for such a step. One could make its cell and energy wrong."], "caution": "Some of these results are doubtful; see the notes after them.", "values": {"volume_Å3_per_atom": 17.26, "density_g_per_cm3": 11.46, "formation_energy_eV_per_atom": -0.855, "band_gap_eV": 0.0, "magnetic_order": "antiferromagnetic", "net_spin_moment_μB_per_formula_unit": 0.0, "largest_atomic_spin_moment_μB": 7.02}, "structure": {"cell": {"a": 4.102}, "sites": [["Gd", "1a", 0, 0, 0], ["Pd", "3c", 0, 0.5, 0.5]], "relaxed_in": "r²SCAN+D4", "starting_structure": "a measured one from the Crystallography Open Database", "before_relaxation": {"space_group": "Pm-3m", "cell": {"a": 4.08}, "sites": [["Gd", "1a", 0, 0, 0], ["Pd", "3c", 0, 0.5, 0.5]]}}, "measured": ["Measured at an unlisted temperature: a = 4.080 Å (Pramana, Journal of Physics 22, 329, 1984; COD 1522422). The relaxed volume is 1.6% larger."], "notes_on_the_results": {"notes": ["Relaxed GdPd₃: space group Pm-3m, 4 atoms in the primitive cell, 17.26 Å³ per atom, 11.46 g/cm³", "Neighbours: Gd has 12 Pd at 2.90 Å [cuboctahedron]. Pd has 4 Gd at 2.90 Å and 8 Pd at 2.90 Å [cuboctahedron].", "Formation energy: −0.855 eV per atom, from ferromagnetic hcp Gd (space group P6_3/mmc) and fcc Pd (space group Fm-3m, ferromagnetic in r²SCAN+D4, unlike the real metal; the moments lower it by about 10 meV per atom).", "Magnetism: undecided, since the lowest states are too close to rank with confidence. One has a net moment of 7.1 μB per formula unit, and the results here are for another, which is antiferromagnetic, with no net moment. Spins are opposed in 2/3 of the Gd–Gd pairs at 4.10 Å and in 2/3 at 5.80 Å. The spins form alternating (110) layers, 2.9 Å apart. The moments within atomic spheres, whose radii are about 0.4 of each atom's shortest bond and so grow with it, are Gd ±7.02 μB.", "This is the lowest state found from four collinear starts. On the structure relaxed from parallel spins, rougher runs with fewer k-points give the states these energies in meV per Gd, by the share of Gd–Gd pairs that are opposed: parallel, 0; this order (2/3 at 4.10 Å), +1.4; all at 4.10 Å, +1.7; 1/3 at 4.10 Å, +6.4. With the full k-points, and relaxed only where that promised a gain, this state lies 0.7 meV per Gd below parallel spins. Relaxing this order promised next to no gain, so its structure is the one to which the parallel start relaxed.", "Band gap (r²SCAN+D4): none, so it is a metal. Its electrons could fill whole bands, but these overlap the next by at least 1.56 eV. The density of states at the Fermi level, averaged over about 0.1 eV, is 0.26 per eV per atom."]}, "run_times": {"this_calculation": ["r²SCAN+D4 single point, 6 runs (spin-polarised): from 3 s (4 atoms, 432 k-points, light settings) to 7 s (8 atoms, 250 k-points, light settings) on 4 vCPUs (AMD EPYC), summing to 29 s.", "r²SCAN+D4 single point (8 atoms, 1,728 k-points, spin-polarised): 23 s on 16 vCPUs (Intel Xeon).", "r²SCAN+D4 relaxation (4 atoms, 9×9×9 k-mesh, spin-polarised, 5 steps): 8 s on 4 vCPUs (AMD EPYC).", "r²SCAN+D4 relaxation (4 atoms, 3,456 k-points, spin-polarised, 5 steps): 7 s on 16 vCPUs (AMD EPYC).", "r²SCAN+D4 single point with band energies (8 atoms, 1,728 k-points, bands at 163 k-points, spin-polarised): 52 s on 16 vCPUs (Intel Xeon).", "Together these used 24 vCPU-minutes."]}}